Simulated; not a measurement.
{"material": "Sc₅Si₃ on AlGaAs₂(001)", "family": "metallic compounds on III–V and II–VI semiconductors", "design": {"semiconductor": "AlGaAs2", "face": "(001)", "contact": "Sc5Si3"}, "name": "Sc₅Si₃ on AlGaAs₂(001)", "semiconductor": "AlGaAs2", "semiconductor_face": "(001)", "contact": "Sc5Si3", "contact_structure": "Mn₅Si₃ type", "contact_space_group": "P6_3/mcm", "spin": "none, so any magnetic order is left out", "terminating_element": null, "segregated_element": null, "method": "Periodic cells of alternating semiconductor and contact, each with two interfaces and its own orientation of the contact, which takes the strain. The learned potential PET-MAD chose each cell's endings and arrangement. Our DFT code then relaxed all but the semiconductor's middle in r²SCAN (PAW, 480 eV). A barrier joins r²SCAN's Fermi level to the bulk's HSE06 band edges through the electrostatic potential in that middle, with spin–orbit coupling in the valence edge. It and the interface energy are means of the cell's two interfaces. The interface energy is against the bulk semiconductor and the strained contact, whose strain energy is the learned potential's, at the chemical potentials given, which are in the middle of any range that is left free, and against the pure element for any added atoms. That with no reservoir has each cell at the potentials that favour it least, of those that the two crystals allow with the difference between the two mixed elements held as given. A relaxation has settled once its forces are under 0.12 eV/Å and the next step promises under 0.03 eV, or once they are under 0.35 eV/Å and two steps have gained under 0.03 eV.", "check_against_measurements": {"summary": "This method failed its comparison with measurements on such contacts. Against 47 published barriers of cleanly laid contacts on III–V crystals, nearly all pure metals and two on an antimony-covered face, it was 0.30 eV off (root mean square), and 0.19 eV too low on average. The difference between two contacts on one crystal was 0.22 eV off, which is worse than the 0.17 eV of predicting none, though the difference between two semiconductors under one metal did beat that. These compounds, the ordered alloys and interface energies are unchecked. So these values are this method's, and aren't known to be a real contact's.", "properties": {}}, "notes": ["arsenic's chemical potential is against its layers as r²SCAN relaxed them, which lie much further apart than in grey arsenic", "every interface is clean and at 0 K; the search lets the outer 3 to 4 Å of each crystal mix, which for a reactive metal can take up most or all of the contact, as that may be only 11 Å thick", "the search is short and can miss the lowest arrangement, and the barriers have no image lowering or band bending", "the k-mesh is shifted to leave out the zone's centre, so states at a band's very edge aren't sampled; a negative barrier means that the Fermi level lies in the band, and its size is rough", "VASP supplied the band edges' small steps from the k-mesh to the true extrema, and the spin–orbit shift", "the two mixed elements' chemical potentials differ as the energies of formation of AlAs and GaAs do, or as nearly as the contact allows", "AlGaAs₂ is an ordered crystal, which stands for the alloy with equal parts", "a parent compound's calculated gap is 0.2 to 0.4 eV too narrow, so this crystal's is probably narrower than the real alloy's"], "caution": "Some of these results are doubtful; see the notes after them.", "electron_barrier_eV": 0.4, "hole_barrier_eV": 1.34, "hse06_band_gap_eV": 1.74, "interface_energy_J_per_m2": -0.46, "interface_energy_with_no_reservoir_J_per_m2": 0.26, "values_are": "means over the cells", "cells_without_a_result": 0, "barrier_standard_error_eV": 0.14, "barrier_standard_error_is": "from the 0.14 eV by which such a contact's cells usually scatter", "chemical_potentials_against_the_elements_eV": {"Al": -0.79, "Ga": -0.45, "As": -0.45, "Sc": -0.67, "Si": -1.11}, "cells": [{"contact_face": "(10-10)", "contact_strains_percent": [3.2, 1.8], "area_angstrom2": 96.7, "formula": "Al24As54Ga23Sc45Si22", "electron_barrier_eV": 0.4, "hole_barrier_eV": 1.34, "interface_energy_J_per_m2": -0.46, "rough_electron_barriers_at_the_semiconductors_upper_and_lower_faces_from_the_field_in_its_middle_eV": [0.46, 0.33], "k_mesh": [4, 2, 1], "largest_force_eV_per_angstrom": 0.069, "relaxation_settled": true, "thickest_mixed_layer_angstrom": 2.5, "contact_atoms": 67, "contact_atoms_over_3.6_angstrom_from_the_semiconductors": 38, "structure_from_the_learned_potential": {"lattice_angstrom": [[8.029, 0.0, 0.0], [0.0, 12.044, 0.0], [-2.748, -2.342, 37.566]], "species": ["Si", "Si", "Si", "Si", "Sc", "Sc", "Sc", "Sc", "Sc", "Sc", "Sc", "Sc", "As", "Al", "As", "Sc", "As", "Si", "Sc", "Sc", "As", "As", "As", "Al", "Al", "Al", "Al", "Al", "Sc", "As", "As", "As", "As", "As", "As", "Ga", "Ga", "Ga", "Ga", "Ga", "Ga", "As", "As", "As", "As", "As", "As", "Al", "Al", "Al", "Al", "Al", "Al", "As", "As", "As", "As", "As", "As", "Ga", "Ga", "Ga", "Ga", "Ga", "Ga", "As", "As", "As", "As", "As", "As", "Al", "Al", "Al", "Al", "Al", "Al", "As", "As", "As", "As", "As", "As", "Ga", "Ga", "Ga", "Ga", "Ga", "Ga", "As", "As", "As", "As", "As", "As", "Al", "Al", "Al", "Al", "Al", "Al", "As", "As", "As", "As", "As", "As", "Ga", "Ga", "Ga", "Ga", "Ga", "Sc", "Sc", "As", "As", "Sc", "As", "As", "Sc", "Sc", "As", "Si", "As", "Sc", "Sc", "Sc", "Sc", "Sc", "Sc", "Sc", "Sc", "Si", "Si", "Si", "Si", "Si", "Si", "Si", "Si", "Sc", "Sc", "Sc", "Sc", "Sc", "Sc", "Sc", "Sc", "Sc", "Sc", "Si", "Si", "Si", "Si", "Sc", "Sc", "Sc", "Sc", "Sc", "Sc", "Sc", "Sc", "Sc", "Sc", "Si", "Si", "Si", "Si"], "cartesian_positions_angstrom": [[0.132, 4.579, -14.68], [3.34, 7.62, -14.654], [3.308, 1.548, -14.563], [0.251, 10.56, -14.496], [5.756, 3.039, -14.376], [5.676, 6.078, -14.343], [5.862, 9.068, -14.296], [5.817, 0.038, -14.216], [2.657, 4.504, -13.702], [0.722, 7.521, -13.63], [2.844, 10.635, -13.512], [0.784, 1.511, -13.471], [4.79, 4.534, -12.338], [4.228, 8.02, -12.197], [5.136, 10.558, -12.057], [7.425, 4.539, -12.056], [6.573, 1.633, -12.012], [6.632, 7.382, -11.96], [3.849, 1.863, -11.886], [7.844, 10.068, -11.761], [1.822, 12.016, -11.324], [1.751, 3.742, -11.239], [1.991, 8.102, -11.231], [1.988, 5.933, -9.948], [6.066, 5.839, -9.933], [6.196, 3.027, -9.914], [1.787, 1.853, -9.724], [2.109, 10.118, -9.718], [5.902, 11.842, -9.728], [4.09, 1.949, -8.72], [7.884, 10.07, -8.712], [4.029, 6.031, -8.587], [4.208, 10.056, -8.557], [0.022, 6.04, -8.484], [7.85, 1.945, -8.375], [8.003, 8.086, -7.145], [4.053, 4.026, -7.154], [4.04, 8.048, -7.102], [-0.03, 11.93, -7.053], [4.006, 11.966, -7.063], [8.041, 4.058, -7.026], [6.002, -0.009, -5.645], [6.012, 4.007, -5.674], [6.033, 8.034, -5.683], [1.997, 0.008, -5.689], [2.059, 3.992, -5.696], [2.0, 8.056, -5.719], [6.022, 10.037, -4.256], [6.022, 2.007, -4.256], [6.022, 6.022, -4.256], [2.007, 10.037, -4.256], [2.007, 2.007, -4.256], [2.007, 6.022, -4.256], [0.0, 10.037, -2.844], [0.0, 2.007, -2.844], [0.0, 6.022, -2.844], [4.015, 10.037, -2.844], [4.015, 2.007, -2.844], [4.015, 6.022, -2.844], [0.0, 0.0, -1.422], [8.029, 4.015, -1.422], [8.029, 8.029, -1.422], [4.015, 12.044, -1.422], [4.015, 4.015, -1.422], [4.015, 8.029, -1.422], [6.022, 0.0, 0.0], [6.022, 4.015, 0.0], [6.022, 8.029, 0.0], [2.007, 0.0, 0.0], [2.007, 4.015, 0.0], [2.007, 8.029, 0.0], [6.022, 10.037, 1.411], [6.022, 2.007, 1.411], [6.022, 6.022, 1.411], [2.007, 10.037, 1.411], [2.007, 2.007, 1.411], [2.007, 6.022, 1.411], [0.0, 10.037, 2.822], [0.0, 2.007, 2.822], [0.0, 6.022, 2.822], [4.015, 10.037, 2.822], [4.015, 2.007, 2.822], [4.015, 6.022, 2.822], [0.0, 0.0, 4.245], [8.029, 4.015, 4.245], [8.029, 8.029, 4.245], [4.015, 12.044, 4.245], [4.015, 4.015, 4.245], [4.015, 8.029, 4.245], [5.995, -0.015, 5.715], [6.011, 3.992, 5.702], [6.007, 7.992, 5.692], [2.041, -0.017, 5.699], [2.031, 4.047, 5.653], [2.006, 8.055, 5.636], [2.141, 2.039, 7.027], [2.017, 6.079, 7.03], [5.905, 9.994, 7.08], [2.015, 9.996, 7.09], [5.92, 1.996, 7.122], [5.967, 5.988, 7.12], [0.06, 2.052, 8.251], [0.018, 6.128, 8.47], [3.946, 5.998, 8.488], [7.983, 10.024, 8.535], [3.936, 9.789, 8.659], [4.0, 1.973, 8.784], [0.631, 0.163, 9.581], [0.438, 3.995, 9.586], [3.037, 4.129, 9.828], [3.183, 11.892, 9.917], [0.042, 8.024, 10.118], [5.867, 10.458, 10.405], [3.994, 7.488, 10.652], [7.034, 0.486, 11.504], [6.93, 3.882, 11.522], [4.86, 2.154, 11.769], [6.277, 8.195, 11.783], [1.907, 8.319, 11.98], [1.188, 4.975, 12.046], [1.265, 11.334, 12.125], [3.862, 5.13, 12.178], [3.975, 11.431, 12.226], [2.206, 2.161, 12.357], [6.095, 5.444, 13.553], [7.978, 2.197, 13.58], [6.117, 11.154, 13.717], [8.008, 8.268, 13.805], [3.106, 9.736, 14.259], [2.992, 6.753, 14.29], [3.057, 3.723, 14.422], [3.085, 0.699, 14.446], [5.475, 2.21, 14.684], [0.58, 5.285, 14.698], [0.617, 11.176, 14.752], [5.429, 8.219, 14.817], [4.622, 5.3, 16.12], [4.625, 11.199, 16.184], [1.467, 8.267, 16.16], [1.412, 2.234, 16.157], [7.007, 9.731, 16.601], [7.026, 3.738, 16.516], [7.032, 6.748, 16.572], [7.046, 0.709, 16.541], [3.99, 8.236, 17.221], [3.991, 2.211, 17.184], [2.059, 5.246, 17.178], [2.069, 11.207, 17.214], [4.995, 5.227, 18.8], [4.989, 11.251, 18.852], [7.893, 5.23, 18.817], [7.892, 11.247, 18.843], [6.199, 8.232, 18.87], [6.184, 2.226, 18.804], [1.07, 8.234, 18.849], [1.043, 2.207, 18.801], [2.063, 5.252, 20.436], [2.05, 11.223, 20.482], [4.022, 8.24, 20.509], [3.976, 2.238, 20.417], [7.052, 6.74, 21.116], [7.007, 0.698, 21.079], [7.052, 9.733, 21.146], [7.06, 3.727, 21.089], [4.624, 5.207, 21.471], [4.64, 11.184, 21.538], [1.462, 8.266, 21.533], [1.406, 2.172, 21.441]]}, "structure_relaxed_in_r2scan": {"lattice_angstrom": [[8.029, 0.0, 0.0], [0.0, 12.044, 0.0], [-2.756, -2.339, 37.56]], "species": ["Si", "Si", "Si", "Si", "Sc", "Sc", "Sc", "Sc", "Sc", "Sc", "Sc", "Sc", "As", "Al", "As", "Sc", "As", "Si", "Sc", "Sc", "As", "As", "As", "Al", "Al", "Al", "Al", "Al", "Sc", "As", "As", "As", "As", "As", "As", "Ga", "Ga", "Ga", "Ga", "Ga", "Ga", "As", "As", "As", "As", "As", "As", "Al", "Al", "Al", "Al", "Al", "Al", "As", "As", "As", "As", "As", "As", "Ga", "Ga", "Ga", "Ga", "Ga", "Ga", "As", "As", "As", "As", "As", "As", "Al", "Al", "Al", "Al", "Al", "Al", "As", "As", "As", "As", "As", "As", "Ga", "Ga", "Ga", "Ga", "Ga", "Ga", "As", "As", "As", "As", "As", "As", "Al", "Al", "Al", "Al", "Al", "Al", "As", "As", "As", "As", "As", "As", "Ga", "Ga", "Ga", "Ga", "Ga", "Sc", "Sc", "As", "As", "Sc", "As", "As", "Sc", "Sc", "As", "Si", "As", "Sc", "Sc", "Sc", "Sc", "Sc", "Sc", "Sc", "Sc", "Si", "Si", "Si", "Si", "Si", "Si", "Si", "Si", "Sc", "Sc", "Sc", "Sc", "Sc", "Sc", "Sc", "Sc", "Sc", "Sc", "Si", "Si", "Si", "Si", "Sc", "Sc", "Sc", "Sc", "Sc", "Sc", "Sc", "Sc", "Sc", "Sc", "Si", "Si", "Si", "Si"], "cartesian_positions_angstrom": [[0.151, 4.573, -14.67], [3.349, 7.642, -14.668], [3.321, 1.545, -14.569], [0.257, 10.569, -14.509], [5.785, 3.023, -14.363], [5.681, 6.064, -14.357], [5.885, 9.064, -14.281], [5.809, 0.033, -14.234], [2.68, 4.48, -13.707], [0.733, 7.539, -13.648], [2.842, 10.64, -13.545], [0.78, 1.471, -13.52], [4.811, 4.524, -12.308], [4.183, 7.991, -12.27], [5.104, 10.558, -12.054], [7.43, 4.505, -12.061], [6.593, 1.584, -11.992], [6.616, 7.377, -11.98], [3.864, 1.841, -11.911], [7.81, 10.129, -11.817], [1.832, 12.023, -11.298], [1.781, 3.792, -11.219], [1.989, 8.089, -11.2], [1.979, 5.945, -9.912], [6.06, 5.842, -9.983], [6.17, 3.004, -9.92], [1.793, 1.876, -9.741], [2.096, 10.117, -9.73], [5.885, 11.784, -9.77], [4.078, 1.955, -8.689], [7.877, 10.082, -8.7], [4.042, 6.031, -8.574], [4.176, 10.053, -8.524], [-0.006, 6.046, -8.471], [7.861, 1.96, -8.369], [8.006, 8.1, -7.156], [4.045, 4.016, -7.164], [4.041, 8.045, -7.102], [-0.025, 11.94, -7.065], [4.0, 11.99, -7.069], [8.043, 4.056, -7.032], [6.004, -0.006, -5.64], [6.008, 4.012, -5.666], [6.036, 8.033, -5.671], [1.989, 0.008, -5.668], [2.054, 4.0, -5.679], [2.0, 8.052, -5.702], [6.022, 10.037, -4.256], [6.022, 2.007, -4.256], [6.022, 6.022, -4.256], [2.007, 10.037, -4.256], [2.007, 2.007, -4.256], [2.007, 6.022, -4.256], [0.0, 10.037, -2.844], [0.0, 2.007, -2.844], [0.0, 6.022, -2.844], [4.015, 10.037, -2.844], [4.015, 2.007, -2.844], [4.015, 6.022, -2.844], [0.0, 0.0, -1.422], [8.029, 4.015, -1.422], [8.029, 8.029, -1.422], [4.015, 12.044, -1.422], [4.015, 4.015, -1.422], [4.015, 8.029, -1.422], [6.022, 0.0, 0.0], [6.022, 4.015, 0.0], [6.022, 8.029, 0.0], [2.007, 0.0, 0.0], [2.007, 4.015, 0.0], [2.007, 8.029, 0.0], [6.022, 10.037, 1.411], [6.022, 2.007, 1.411], [6.022, 6.022, 1.411], [2.007, 10.037, 1.411], [2.007, 2.007, 1.411], [2.007, 6.022, 1.411], [0.0, 10.037, 2.822], [0.0, 2.007, 2.822], [0.0, 6.022, 2.822], [4.015, 10.037, 2.822], [4.015, 2.007, 2.822], [4.015, 6.022, 2.822], [0.0, 0.0, 4.245], [8.029, 4.015, 4.245], [8.029, 8.029, 4.245], [4.015, 12.044, 4.245], [4.015, 4.015, 4.245], [4.015, 8.029, 4.245], [5.991, -0.006, 5.701], [6.009, 3.998, 5.685], [6.004, 8.006, 5.674], [2.037, -0.015, 5.68], [2.025, 4.055, 5.632], [2.005, 8.071, 5.624], [2.129, 2.044, 7.019], [2.011, 6.09, 7.026], [5.907, 10.006, 7.099], [2.019, 10.012, 7.114], [5.913, 2.004, 7.143], [5.97, 6.0, 7.122], [0.054, 2.05, 8.242], [0.016, 6.124, 8.438], [3.942, 6.02, 8.472], [7.98, 10.026, 8.503], [3.943, 9.804, 8.654], [3.963, 2.004, 8.745], [0.62, 0.158, 9.601], [0.429, 3.996, 9.596], [3.026, 4.144, 9.831], [3.197, 11.923, 9.929], [0.053, 8.014, 10.086], [5.858, 10.421, 10.467], [4.017, 7.444, 10.712], [7.031, 0.453, 11.499], [6.943, 3.895, 11.512], [4.884, 2.148, 11.86], [6.318, 8.154, 11.784], [1.892, 8.282, 11.97], [1.189, 4.998, 12.089], [1.263, 11.329, 12.161], [3.884, 5.096, 12.147], [3.985, 11.422, 12.221], [2.211, 2.149, 12.334], [6.11, 5.486, 13.562], [7.947, 2.223, 13.566], [6.123, 11.186, 13.75], [8.034, 8.285, 13.854], [3.122, 9.734, 14.248], [2.976, 6.747, 14.275], [3.084, 3.72, 14.421], [3.067, 0.681, 14.456], [5.478, 2.179, 14.677], [0.582, 5.246, 14.697], [0.624, 11.152, 14.757], [5.451, 8.203, 14.793], [4.63, 5.316, 16.109], [4.627, 11.21, 16.18], [1.481, 8.278, 16.17], [1.429, 2.239, 16.149], [7.003, 9.729, 16.608], [7.019, 3.736, 16.509], [7.056, 6.746, 16.58], [7.068, 0.694, 16.544], [4.005, 8.23, 17.226], [4.005, 2.194, 17.162], [2.063, 5.245, 17.167], [2.081, 11.195, 17.215], [5.0, 5.228, 18.794], [4.999, 11.241, 18.851], [7.898, 5.223, 18.811], [7.9, 11.234, 18.84], [6.205, 8.226, 18.864], [6.192, 2.227, 18.801], [1.078, 8.238, 18.854], [1.046, 2.21, 18.792], [2.053, 5.265, 20.448], [2.049, 11.232, 20.486], [4.034, 8.255, 20.509], [3.995, 2.242, 20.429], [7.039, 6.736, 21.097], [7.0, 0.694, 21.068], [7.062, 9.733, 21.135], [7.081, 3.725, 21.078], [4.63, 5.188, 21.467], [4.64, 11.182, 21.533], [1.466, 8.231, 21.536], [1.425, 2.164, 21.433]]}}], "notes_on_the_results": {"notes": ["in cell 1 the two interfaces together are rich in the semiconductor's anions, as the search could choose among a face's endings and add atoms; a real contact with fewer to draw on could have another barrier", "in its cell the two crystals have mixed, so the interface isn't abrupt: the barrier there is that of the mixed layer found, and not of the contact's own crystal and face, and the interface energy includes the heat of that reaction, as far as this thin cell and short search let it go", "the search could add or remove atoms at the chemical potentials given, as if from a reservoir, and the interface energy includes what that gained; had the two crystals been their only source, with pure elements left over or the alloy's proportions shifted, the same cells would give 0.26 J/m², or less if those elements reacted in turn", "along (001) this ordered alloy is a stack of pure planes, and the search tried only three of each face's four endings, so which parent compound's layer meets the contact, and a surplus of up to a plane, may come from that limit or from only a slight preference"]}, "run_times": ["structure search with the learned potential PET-MAD (168 atoms): 850 s on 16 vCPUs (AMD EPYC).", "r²SCAN relaxation in our DFT code (168 atoms): 192 s on 16 vCPUs (AMD EPYC).", "r²SCAN single point in our DFT code (168 atoms): 1,307 s on 16 vCPUs (Intel Xeon)."]}